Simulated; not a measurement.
{"material": "amorphous DyTaO₄ on 4H-SiC", "family": "amorphous insulators on GaN and silicon carbide", "design": {"channel": "4H-SiC", "host": "Dy", "guest": "Ta", "share": 0.5, "nitrogen": 0}, "what": "one periodic stack of amorphous DyTaO₄ and 4H-SiC(0001), with two interfaces", "formula": "Dy15Ta15C120H24O72Si120", "method": "Quenched from the melt with the learned potential PET-MAD, and partly relaxed in r²SCAN (our DFT code) with the channel's inner planes held. The barriers use this stack's line-up, HSE06 edges for the channel, and dielectric-dependent PBE0 edges for the vibrating glass. The channel is two mirrored halves, whose backs are capped with hydrogen and face each other across a gap.", "check_against_measurements": {"summary": "Barriers for holes were compared with 18 photoemission values from three groups, mostly of simple oxides on GaN. A change of insulator within one group's values was 0.63 eV off, against 1.03 eV for predicting no change, but among the metal oxides alone it was hardly better than predicting no change. Barriers for electrons failed the same check (1.6 eV off, no better than no change), and oxynitrides, the interface's own dipole and the other properties are unchecked.", "properties": {"barrier for holes": {"bar": "missed, with an error in a change of 0.63 eV, where 0.5 was allowed and predicting no change gives 1.03", "least_change_taken_as_resolved": "0.65 eV"}}, "failed": {"barrier for electrons": "an error in a change of 1.63 eV, against a bar of 0.50 and 1.60 for predicting no change"}}, "known_limit": "Against 12 measured cases on GaN and SiC, ten of this method's conduction edges were within about 0.8 eV, as often high as low. MgO's was about 3 eV too low, and that of an oxide of Al and Ti 1.5 eV too high. So a change in the barrier for electrons between insulators was no better than predicting none. Where our DFT code holds a lanthanide's 4f shell in the core, it uses pslibrary's PAW files with an added f projector. That projector was set by agreement with VASP, so a repeat in VASP isn't wholly independent.", "caveats": ["The learned potential treated Dy as Y. DFT has Dy with its 4f shell in the core, so the edges leave out any 4f levels.", "By our own rule, a cell is partly crystallised if its cations' strongest Bragg peak is over half a perfect crystal's. Glassy ones have 0.15 to 0.4 of it, and some lie between.", "The hybrid's gaps of these glasses can miss those of real films by about 2 eV either way. Silica's is 9.9 eV against a measured 8.9 (Afanas'ev and Stesmans, 2000), and MgO's barriers on GaN are 2.3 eV for holes and 0.1 for electrons, against a measured 1.2 and 2.8 (Supardan and colleagues, 2019)."], "quench_ps": 13.8, "partly_crystallised": false, "strongest_bragg_peak_of_the_cations": 0.298, "barriers_ev": {"electrons": 0.352, "holes": 2.347}, "r2scan_gap_at_one_k_point_ev": 2.566, "largest_force_left_ev_angstrom": 0.095, "structure_from_learned_potential": {"lattice_angstrom": [[9.228, 5.328, 0.0], [-9.228, 5.328, 0.0], [0.0, 0.0, 44.464]], "sites_fractional": [["Si", 0.0012, 0.5045, 0.618], ["Si", 0.1692, 0.8425, 0.6179], ["Si", 0.0049, 0.0096, 0.615], ["Si", 0.1722, 0.3439, 0.6174], ["Si", 0.3326, 0.6737, 0.6174], ["Si", 0.3355, 0.1733, 0.6164], ["Si", 0.5035, 0.5087, 0.6172], ["Si", 0.6709, 0.841, 0.6151], ["Si", 0.5029, 0.0061, 0.6146], ["Si", 0.6679, 0.3392, 0.617], ["Si", 0.836, 0.6762, 0.6158], ["Si", 0.8361, 0.1734, 0.6164], ["C", 0.1662, 0.6734, 0.6033], ["C", 0.335, 0.0054, 0.6025], ["C", 0.1701, 0.175, 0.6022], ["C", 0.3371, 0.5085, 0.6027], ["C", 0.5021, 0.8379, 0.6023], ["C", 0.5013, 0.3397, 0.6028], ["C", 0.6695, 0.6735, 0.6019], ["C", 0.837, 0.0075, 0.6018], ["C", 0.6702, 0.1732, 0.602], ["C", 0.8357, 0.5072, 0.6032], ["C", 0.0033, 0.8409, 0.6023], ["C", 0.0022, 0.339, 0.603], ["Si", 0.1662, 0.6677, 0.5604], ["Si", 0.3332, 0.0005, 0.5598], ["Si", 0.1674, 0.1684, 0.5598], ["Si", 0.3338, 0.5014, 0.5602], ["Si", 0.5, 0.8334, 0.5597], ["Si", 0.4999, 0.3344, 0.5601], ["Si", 0.6668, 0.6674, 0.5596], ["Si", 0.834, 0.0015, 0.5594], ["Si", 0.6676, 0.1681, 0.5596], ["Si", 0.8339, 0.5013, 0.5602], ["Si", 0.0007, 0.8342, 0.5597], ["Si", 0.0003, 0.3344, 0.5602], ["C", 0.1667, 0.5, 0.5457], ["C", 0.3333, 0.8333, 0.5457], ["C", 0.1667, 1.0, 0.5457], ["C", 0.3333, 0.3333, 0.5457], ["C", 0.5, 0.6667, 0.5457], ["C", 0.5, 0.1667, 0.5457], ["C", 0.6667, 0.5, 0.5457], ["C", 0.8333, 0.8333, 0.5457], ["C", 0.6667, 1.0, 0.5457], ["C", 0.8333, 0.3333, 0.5457], ["C", 0.0, 0.6667, 0.5457], ["C", 0.0, 0.1667, 0.5457], ["Si", 0.1667, 0.5, 0.5031], ["Si", 0.3333, 0.8333, 0.5031], ["Si", 0.1667, 1.0, 0.5031], ["Si", 0.3333, 0.3333, 0.5031], ["Si", 0.5, 0.6667, 0.5031], ["Si", 0.5, 0.1667, 0.5031], ["Si", 0.6667, 0.5, 0.5031], ["Si", 0.8333, 0.8333, 0.5031], ["Si", 0.6667, 1.0, 0.5031], ["Si", 0.8333, 0.3333, 0.5031], ["Si", 0.0, 0.6667, 0.5031], ["Si", 0.0, 0.1667, 0.5031], ["C", 0.1667, 0.6667, 0.4889], ["C", 0.3333, 0.0, 0.4889], ["C", 0.1667, 0.1667, 0.4889], ["C", 0.3333, 0.5, 0.4889], ["C", 0.5, 0.8333, 0.4889], ["C", 0.5, 0.3333, 0.4889], ["C", 0.6667, 0.6667, 0.4889], ["C", 0.8333, 0.0, 0.4889], ["C", 0.6667, 0.1667, 0.4889], ["C", 0.8333, 0.5, 0.4889], ["C", 0.0, 0.8333, 0.4889], ["C", 0.0, 0.3333, 0.4889], ["Si", 0.1667, 0.6667, 0.4464], ["Si", 0.3333, 0.0, 0.4464], ["Si", 0.1667, 0.1667, 0.4464], ["Si", 0.3333, 0.5, 0.4464], ["Si", 0.5, 0.8333, 0.4464], ["Si", 0.5, 0.3333, 0.4464], ["Si", 0.6667, 0.6667, 0.4464], ["Si", 0.8333, 0.0, 0.4464], ["Si", 0.6667, 0.1667, 0.4464], ["Si", 0.8333, 0.5, 0.4464], ["Si", 0.0, 0.8333, 0.4464], ["Si", 0.0, 0.3333, 0.4464], ["C", 1.0, 0.5, 0.4324], ["C", 0.1667, 0.8333, 0.4324], ["C", 0.0, 0.0, 0.4324], ["C", 0.1667, 0.3333, 0.4324], ["C", 0.3333, 0.6667, 0.4324], ["C", 0.3333, 0.1667, 0.4324], ["C", 0.5, 0.5, 0.4324], ["C", 0.6667, 0.8333, 0.4324], ["C", 0.5, 1.0, 0.4324], ["C", 0.6667, 0.3333, 0.4324], ["C", 0.8333, 0.6667, 0.4324], ["C", 0.8333, 0.1667, 0.4324], ["Si", 1.0, 0.5, 0.3898], ["Si", 0.1667, 0.8333, 0.3898], ["Si", 0.0, 0.0, 0.3898], ["Si", 0.1667, 0.3333, 0.3898], ["Si", 0.3333, 0.6667, 0.3898], ["Si", 0.3333, 0.1667, 0.3898], ["Si", 0.5, 0.5, 0.3898], ["Si", 0.6667, 0.8333, 0.3898], ["Si", 0.5, 1.0, 0.3898], ["Si", 0.6667, 0.3333, 0.3898], ["Si", 0.8333, 0.6667, 0.3898], ["Si", 0.8333, 0.1667, 0.3898], ["C", 0.1667, 0.6667, 0.3756], ["C", 0.3333, 0.0, 0.3756], ["C", 0.1667, 0.1667, 0.3756], ["C", 0.3333, 0.5, 0.3756], ["C", 0.5, 0.8333, 0.3756], ["C", 0.5, 0.3333, 0.3756], ["C", 0.6667, 0.6667, 0.3756], ["C", 0.8333, 0.0, 0.3756], ["C", 0.6667, 0.1667, 0.3756], ["C", 0.8333, 0.5, 0.3756], ["C", 0.0, 0.8333, 0.3756], ["C", 0.0, 0.3333, 0.3756], ["H", 0.1667, 0.6667, 0.3516], ["H", 0.3333, 0.0, 0.3516], ["H", 0.1667, 0.1667, 0.3516], ["H", 0.3333, 0.5, 0.3516], ["H", 0.5, 0.8333, 0.3516], ["H", 0.5, 0.3333, 0.3516], ["H", 0.6667, 0.6667, 0.3516], ["H", 0.8333, 0.0, 0.3516], ["H", 0.6667, 0.1667, 0.3516], ["H", 0.8333, 0.5, 0.3516], ["H", 0.0, 0.8333, 0.3516], ["H", 0.0, 0.3333, 0.3516], ["Si", 0.0002, 0.502, 0.9992], ["Si", 0.1669, 0.8315, 0.9999], ["Si", 0.0031, 0.0024, 0.0003], ["Si", 0.1679, 0.3342, 0.001], ["Si", 0.3338, 0.6681, 0.9991], ["Si", 0.3325, 0.1691, 0.0016], ["Si", 0.5011, 0.5015, 0.9983], ["Si", 0.666, 0.8355, 0.0004], ["Si", 0.5002, 0.0044, 0.0], ["Si", 0.6616, 0.3304, 0.9989], ["Si", 0.8362, 0.6677, 0.9991], ["Si", 0.8347, 0.1637, 0.9984], ["C", 0.167, 0.6664, 0.0144], ["C", 0.3327, 0.0011, 0.014], ["C", 0.1666, 0.1672, 0.0151], ["C", 0.335, 0.5016, 0.0135], ["C", 0.5002, 0.8367, 0.0139], ["C", 0.4994, 0.3348, 0.0143], ["C", 0.6682, 0.6684, 0.013], ["C", 0.8349, 0.9996, 0.0142], ["C", 0.6692, 0.1679, 0.0132], ["C", 0.8303, 0.4983, 0.0132], ["C", 0.0009, 0.8343, 0.0137], ["C", 0.9991, 0.3332, 0.0129], ["Si", 0.1668, 0.6665, 0.0564], ["Si", 0.3332, 0.9999, 0.0566], ["Si", 0.1666, 0.1666, 0.0571], ["Si", 0.3338, 0.5005, 0.0562], ["Si", 0.5, 0.834, 0.0564], ["Si", 0.5001, 0.334, 0.0565], ["Si", 0.667, 0.6668, 0.0561], ["Si", 0.8336, 0.9999, 0.0566], ["Si", 0.6675, 0.1671, 0.0561], ["Si", 0.8325, 0.4995, 0.056], ["Si", 0.9999, 0.8332, 0.0564], ["Si", 0.9995, 0.3334, 0.056], ["C", 0.1667, 0.5, 0.0707], ["C", 0.3333, 0.8333, 0.0707], ["C", 0.1667, 1.0, 0.0707], ["C", 0.3333, 0.3333, 0.0707], ["C", 0.5, 0.6667, 0.0707], ["C", 0.5, 0.1667, 0.0707], ["C", 0.6667, 0.5, 0.0707], ["C", 0.8333, 0.8333, 0.0707], ["C", 0.6667, 1.0, 0.0707], ["C", 0.8333, 0.3333, 0.0707], ["C", 0.0, 0.6667, 0.0707], ["C", 0.0, 0.1667, 0.0707], ["Si", 0.1667, 0.5, 0.1133], ["Si", 0.3333, 0.8333, 0.1133], ["Si", 0.1667, 1.0, 0.1133], ["Si", 0.3333, 0.3333, 0.1133], ["Si", 0.5, 0.6667, 0.1133], ["Si", 0.5, 0.1667, 0.1133], ["Si", 0.6667, 0.5, 0.1133], ["Si", 0.8333, 0.8333, 0.1133], ["Si", 0.6667, 1.0, 0.1133], ["Si", 0.8333, 0.3333, 0.1133], ["Si", 0.0, 0.6667, 0.1133], ["Si", 0.0, 0.1667, 0.1133], ["C", 0.1667, 0.6667, 0.1274], ["C", 0.3333, 0.0, 0.1274], ["C", 0.1667, 0.1667, 0.1274], ["C", 0.3333, 0.5, 0.1274], ["C", 0.5, 0.8333, 0.1274], ["C", 0.5, 0.3333, 0.1274], ["C", 0.6667, 0.6667, 0.1274], ["C", 0.8333, 0.0, 0.1274], ["C", 0.6667, 0.1667, 0.1274], ["C", 0.8333, 0.5, 0.1274], ["C", 0.0, 0.8333, 0.1274], ["C", 0.0, 0.3333, 0.1274], ["Si", 0.1667, 0.6667, 0.1699], ["Si", 0.3333, 0.0, 0.1699], ["Si", 0.1667, 0.1667, 0.1699], ["Si", 0.3333, 0.5, 0.1699], ["Si", 0.5, 0.8333, 0.1699], ["Si", 0.5, 0.3333, 0.1699], ["Si", 0.6667, 0.6667, 0.1699], ["Si", 0.8333, 0.0, 0.1699], ["Si", 0.6667, 0.1667, 0.1699], ["Si", 0.8333, 0.5, 0.1699], ["Si", 0.0, 0.8333, 0.1699], ["Si", 0.0, 0.3333, 0.1699], ["C", 1.0, 0.5, 0.1839], ["C", 0.1667, 0.8333, 0.1839], ["C", 0.0, 0.0, 0.1839], ["C", 0.1667, 0.3333, 0.1839], ["C", 0.3333, 0.6667, 0.1839], ["C", 0.3333, 0.1667, 0.1839], ["C", 0.5, 0.5, 0.1839], ["C", 0.6667, 0.8333, 0.1839], ["C", 0.5, 1.0, 0.1839], ["C", 0.6667, 0.3333, 0.1839], ["C", 0.8333, 0.6667, 0.1839], ["C", 0.8333, 0.1667, 0.1839], ["Si", 1.0, 0.5, 0.2265], ["Si", 0.1667, 0.8333, 0.2265], ["Si", 0.0, 0.0, 0.2265], ["Si", 0.1667, 0.3333, 0.2265], ["Si", 0.3333, 0.6667, 0.2265], ["Si", 0.3333, 0.1667, 0.2265], ["Si", 0.5, 0.5, 0.2265], ["Si", 0.6667, 0.8333, 0.2265], ["Si", 0.5, 1.0, 0.2265], ["Si", 0.6667, 0.3333, 0.2265], ["Si", 0.8333, 0.6667, 0.2265], ["Si", 0.8333, 0.1667, 0.2265], ["C", 0.1667, 0.6667, 0.2407], ["C", 0.3333, 0.0, 0.2407], ["C", 0.1667, 0.1667, 0.2407], ["C", 0.3333, 0.5, 0.2407], ["C", 0.5, 0.8333, 0.2407], ["C", 0.5, 0.3333, 0.2407], ["C", 0.6667, 0.6667, 0.2407], ["C", 0.8333, 0.0, 0.2407], ["C", 0.6667, 0.1667, 0.2407], ["C", 0.8333, 0.5, 0.2407], ["C", 0.0, 0.8333, 0.2407], ["C", 0.0, 0.3333, 0.2407], ["H", 0.1667, 0.6667, 0.2648], ["H", 0.3333, 0.0, 0.2648], ["H", 0.1667, 0.1667, 0.2648], ["H", 0.3333, 0.5, 0.2648], ["H", 0.5, 0.8333, 0.2648], ["H", 0.5, 0.3333, 0.2648], ["H", 0.6667, 0.6667, 0.2648], ["H", 0.8333, 0.0, 0.2648], ["H", 0.6667, 0.1667, 0.2648], ["H", 0.8333, 0.5, 0.2648], ["H", 0.0, 0.8333, 0.2648], ["H", 0.0, 0.3333, 0.2648], ["O", 0.4577, 0.3352, 0.8236], ["Ta", 0.4405, 0.4528, 0.7522], ["Ta", 0.1757, 0.1965, 0.9337], ["O", 0.3264, 0.1715, 0.9638], ["Dy", 0.0995, 0.6676, 0.687], ["Dy", 0.2201, 0.8249, 0.8017], ["O", 0.668, 0.8477, 0.9629], ["Dy", 0.2424, 0.9411, 0.8799], ["O", 0.1577, 0.8213, 0.9633], ["O", 0.7688, 0.4608, 0.8419], ["O", 0.562, 0.6697, 0.8469], ["Ta", 0.8478, 0.8598, 0.6797], ["O", 0.2553, 0.5079, 0.8487], ["O", 0.0048, 0.1034, 0.9114], ["O", 0.2963, 0.142, 0.911], ["O", 0.8315, 0.1659, 0.6545], ["O", 0.1588, 0.6315, 0.9128], ["O", 0.8617, 0.0853, 0.7932], ["O", 0.1502, 0.1808, 0.8036], ["O", 0.3219, 0.1621, 0.6532], ["Ta", 0.8348, 0.407, 0.8052], ["O", 0.5142, 0.5047, 0.962], ["O", 0.7658, 0.7987, 0.912], ["O", 0.603, 0.9746, 0.7567], ["O", 0.4779, 0.4367, 0.7122], ["O", 0.7073, 0.7185, 0.7056], ["O", 0.9592, 0.0582, 0.845], ["O", 0.125, 0.6786, 0.7558], ["O", 0.4912, 0.6665, 0.7412], ["Dy", 0.4732, 0.8356, 0.9308], ["O", 0.0275, 0.4415, 0.7961], ["O", 0.1553, 0.1822, 0.7029], ["Dy", 0.647, 0.0542, 0.8042], ["O", 0.0606, 0.8247, 0.9072], ["O", 0.8504, 0.6685, 0.9618], ["O", 0.0006, 0.5004, 0.6549], ["O", 0.4065, 0.0404, 0.7896], ["O", 0.8119, 0.2494, 0.8343], ["Ta", 0.2127, 0.5104, 0.8913], ["O", 0.3455, 0.6796, 0.9631], ["Ta", 0.8265, 0.9834, 0.935], ["O", 0.1656, 0.8556, 0.6552], ["O", 0.827, 0.8059, 0.8242], ["O", 0.2614, 0.7806, 0.8496], ["O", 0.3193, 0.0314, 0.712], ["O", 0.0158, 0.3807, 0.8787], ["O", 0.1683, 0.3164, 0.9645], ["O", 0.3871, 0.7498, 0.8019], ["O", 0.8349, 0.138, 0.9619], ["O", 0.9692, 0.3426, 0.7358], ["Dy", 0.0447, 0.2896, 0.8322], ["O", 0.3924, 0.2549, 0.7626], ["O", 0.8331, 0.6966, 0.6536], ["Ta", 0.3251, 0.1716, 0.8052], ["O", 0.8123, 0.0025, 0.7033], ["O", 0.2006, 0.5391, 0.71], ["Dy", 0.7534, 0.8851, 0.8659], ["O", 0.5168, 0.0122, 0.6514], ["Ta", 0.0268, 0.6737, 0.9339], ["Dy", 0.4247, 0.6135, 0.6874], ["O", 0.2505, 0.3742, 0.9096], ["Dy", 0.9199, 0.7242, 0.75], ["O", 0.4044, 0.692, 0.8906], ["Dy", 0.7917, 0.3489, 0.8814], ["Ta", 0.1238, 0.4971, 0.7523], ["O", 0.8902, 0.585, 0.7106], ["Dy", 0.5006, 0.1268, 0.744], ["O", 0.2627, 0.4436, 0.7651], ["O", 0.0698, 0.9071, 0.7827], ["Dy", 0.6851, 0.4956, 0.6848], ["O", 0.8042, 0.854, 0.7617], ["O", 0.1777, 0.3543, 0.6536], ["O", 0.5821, 0.9247, 0.8458], ["O", 0.5188, 0.5267, 0.6538], ["O", 0.0108, 0.8795, 0.7027], ["O", 0.8579, 0.5364, 0.9101], ["O", 0.6522, 0.1677, 0.7062], ["Ta", 0.9529, 0.98, 0.8036], ["O", 0.0015, 0.5177, 0.9631], ["Ta", 0.6542, 0.0372, 0.6804], ["Ta", 0.198, 0.0523, 0.6856], ["O", 0.6883, 0.2686, 0.7812], ["Dy", 0.6595, 0.5706, 0.8206], ["Ta", 0.4139, 0.7273, 0.8422], ["Ta", 0.4725, 0.1632, 0.934], ["O", 0.6309, 0.3104, 0.9622], ["O", 0.2427, 0.0204, 0.8345], ["O", 0.5357, 0.8569, 0.7006], ["O", 0.0119, 0.0177, 0.9627], ["O", 0.7119, 0.0107, 0.9074], ["O", 0.3276, 0.6822, 0.6538], ["Dy", 0.0291, 0.2863, 0.6898], ["O", 0.6677, 0.3427, 0.653], ["O", 0.6113, 0.5431, 0.7727], ["O", 0.0042, 0.007, 0.6527], ["O", 0.6911, 0.8584, 0.6524], ["Dy", 0.6763, 0.5596, 0.9287], ["O", 0.8665, 0.5857, 0.7903], ["Ta", 0.6557, 0.8514, 0.7377], ["O", 0.4355, 0.0037, 0.9082], ["O", 0.4948, 0.0185, 0.9628], ["O", 0.5879, 0.3075, 0.9061]]}, "structure_after_r2scan": {"lattice_angstrom": [[9.228, 5.328, 0.0], [-9.228, 5.328, 0.0], [0.0, 0.0, 44.464]], "sites_fractional": [["Si", 0.9976, 0.4993, 0.6172], ["Si", 0.1668, 0.8378, 0.6174], ["Si", 0.0014, 0.0037, 0.615], ["Si", 0.1699, 0.3391, 0.6179], ["Si", 0.33, 0.6687, 0.6172], ["Si", 0.3329, 0.1676, 0.6166], ["Si", 0.5015, 0.5016, 0.6168], ["Si", 0.6687, 0.8361, 0.6146], ["Si", 0.5004, 0.0011, 0.6145], ["Si", 0.6656, 0.3331, 0.6166], ["Si", 0.8333, 0.6697, 0.6152], ["Si", 0.8328, 0.1672, 0.6165], ["C", 0.1642, 0.669, 0.6031], ["C", 0.3332, 0.0013, 0.6024], ["C", 0.1677, 0.1705, 0.6027], ["C", 0.335, 0.5037, 0.6029], ["C", 0.4994, 0.8332, 0.6022], ["C", 0.4988, 0.3337, 0.6026], ["C", 0.6669, 0.6683, 0.6018], ["C", 0.835, 0.0032, 0.6016], ["C", 0.6679, 0.1679, 0.6019], ["C", 0.8328, 0.5019, 0.6026], ["C", 0.001, 0.8362, 0.6022], ["C", 0.9999, 0.3338, 0.6032], ["Si", 0.166, 0.6671, 0.5603], ["Si", 0.333, 1.0, 0.5598], ["Si", 0.167, 0.1678, 0.56], ["Si", 0.3335, 0.5005, 0.5603], ["Si", 0.4995, 0.8326, 0.5596], ["Si", 0.4994, 0.3332, 0.5601], ["Si", 0.6663, 0.6666, 0.5595], ["Si", 0.8339, 0.0009, 0.5593], ["Si", 0.6673, 0.1671, 0.5596], ["Si", 0.8333, 0.5004, 0.56], ["Si", 0.0003, 0.8335, 0.5596], ["Si", 0.9999, 0.3331, 0.5602], ["C", 0.1667, 0.5, 0.5457], ["C", 0.3333, 0.8333, 0.5457], ["C", 0.1667, 1.0, 0.5457], ["C", 0.3333, 0.3333, 0.5457], ["C", 0.5, 0.6667, 0.5457], ["C", 0.5, 0.1667, 0.5457], ["C", 0.6667, 0.5, 0.5457], ["C", 0.8333, 0.8333, 0.5457], ["C", 0.6667, 1.0, 0.5457], ["C", 0.8333, 0.3333, 0.5457], ["C", 0.0, 0.6667, 0.5457], ["C", 0.0, 0.1667, 0.5457], ["Si", 0.1667, 0.5, 0.5031], ["Si", 0.3333, 0.8333, 0.5031], ["Si", 0.1667, 1.0, 0.5031], ["Si", 0.3333, 0.3333, 0.5031], ["Si", 0.5, 0.6667, 0.5031], ["Si", 0.5, 0.1667, 0.5031], ["Si", 0.6667, 0.5, 0.5031], ["Si", 0.8333, 0.8333, 0.5031], ["Si", 0.6667, 1.0, 0.5031], ["Si", 0.8333, 0.3333, 0.5031], ["Si", 0.0, 0.6667, 0.5031], ["Si", 0.0, 0.1667, 0.5031], ["C", 0.1667, 0.6667, 0.4889], ["C", 0.3333, 0.0, 0.4889], ["C", 0.1667, 0.1667, 0.4889], ["C", 0.3333, 0.5, 0.4889], ["C", 0.5, 0.8333, 0.4889], ["C", 0.5, 0.3333, 0.4889], ["C", 0.6667, 0.6667, 0.4889], ["C", 0.8333, 0.0, 0.4889], ["C", 0.6667, 0.1667, 0.4889], ["C", 0.8333, 0.5, 0.4889], ["C", 0.0, 0.8333, 0.4889], ["C", 0.0, 0.3333, 0.4889], ["Si", 0.1667, 0.6667, 0.4464], ["Si", 0.3333, 0.0, 0.4464], ["Si", 0.1667, 0.1667, 0.4464], ["Si", 0.3333, 0.5, 0.4464], ["Si", 0.5, 0.8333, 0.4464], ["Si", 0.5, 0.3333, 0.4464], ["Si", 0.6667, 0.6667, 0.4464], ["Si", 0.8333, 0.0, 0.4464], ["Si", 0.6667, 0.1667, 0.4464], ["Si", 0.8333, 0.5, 0.4464], ["Si", 0.0, 0.8333, 0.4464], ["Si", 0.0, 0.3333, 0.4464], ["C", 1.0, 0.5, 0.4324], ["C", 0.1667, 0.8333, 0.4324], ["C", 0.0, 0.0, 0.4324], ["C", 0.1667, 0.3333, 0.4324], ["C", 0.3333, 0.6667, 0.4324], ["C", 0.3333, 0.1667, 0.4324], ["C", 0.5, 0.5, 0.4324], ["C", 0.6667, 0.8333, 0.4324], ["C", 0.5, 1.0, 0.4324], ["C", 0.6667, 0.3333, 0.4324], ["C", 0.8333, 0.6667, 0.4324], ["C", 0.8333, 0.1667, 0.4324], ["Si", 1.0, 0.5, 0.3898], ["Si", 0.1667, 0.8333, 0.3898], ["Si", 0.0, 0.0, 0.3898], ["Si", 0.1667, 0.3333, 0.3898], ["Si", 0.3333, 0.6667, 0.3898], ["Si", 0.3333, 0.1667, 0.3898], ["Si", 0.5, 0.5, 0.3898], ["Si", 0.6667, 0.8333, 0.3898], ["Si", 0.5, 1.0, 0.3898], ["Si", 0.6667, 0.3333, 0.3898], ["Si", 0.8333, 0.6667, 0.3898], ["Si", 0.8333, 0.1667, 0.3898], ["C", 0.1667, 0.6667, 0.3756], ["C", 0.3333, 0.0, 0.3756], ["C", 0.1667, 0.1667, 0.3756], ["C", 0.3333, 0.5, 0.3756], ["C", 0.5, 0.8333, 0.3756], ["C", 0.5, 0.3333, 0.3756], ["C", 0.6667, 0.6667, 0.3756], ["C", 0.8333, 0.0, 0.3756], ["C", 0.6667, 0.1667, 0.3756], ["C", 0.8333, 0.5, 0.3756], ["C", 0.0, 0.8333, 0.3756], ["C", 0.0, 0.3333, 0.3756], ["H", 0.1667, 0.6667, 0.3516], ["H", 0.3333, 0.0, 0.3516], ["H", 0.1667, 0.1667, 0.3516], ["H", 0.3333, 0.5, 0.3516], ["H", 0.5, 0.8333, 0.3516], ["H", 0.5, 0.3333, 0.3516], ["H", 0.6667, 0.6667, 0.3516], ["H", 0.8333, 0.0, 0.3516], ["H", 0.6667, 0.1667, 0.3516], ["H", 0.8333, 0.5, 0.3516], ["H", 0.0, 0.8333, 0.3516], ["H", 0.0, 0.3333, 0.3516], ["Si", 0.9994, 0.4977, 0.9997], ["Si", 0.1649, 0.8274, 0.9997], ["Si", 0.0021, 0.9988, 0.0009], ["Si", 0.1672, 0.3308, 0.001], ["Si", 0.3324, 0.6646, 0.9995], ["Si", 0.3319, 0.166, 0.002], ["Si", 0.5, 0.4986, 0.9986], ["Si", 0.6647, 0.8324, 0.0011], ["Si", 0.4993, 0.0008, 0.0004], ["Si", 0.6598, 0.3269, 0.9988], ["Si", 0.8351, 0.6634, 0.9992], ["Si", 0.8336, 0.1609, 0.999], ["C", 0.1659, 0.6635, 0.0145], ["C", 0.3312, 0.9976, 0.0138], ["C", 0.1661, 0.1644, 0.0152], ["C", 0.3338, 0.4986, 0.0136], ["C", 0.4989, 0.8336, 0.0142], ["C", 0.4985, 0.3321, 0.0144], ["C", 0.6678, 0.6657, 0.0131], ["C", 0.834, 0.9969, 0.0145], ["C", 0.6681, 0.1653, 0.0133], ["C", 0.8294, 0.4947, 0.0132], ["C", 0.9998, 0.8309, 0.0136], ["C", 0.9988, 0.3301, 0.0132], ["Si", 0.1666, 0.666, 0.0565], ["Si", 0.3327, 0.9991, 0.0566], ["Si", 0.1666, 0.1662, 0.0572], ["Si", 0.3335, 0.4998, 0.0562], ["Si", 0.4996, 0.8335, 0.0566], ["Si", 0.4999, 0.3335, 0.0566], ["Si", 0.667, 0.6663, 0.0561], ["Si", 0.8335, 0.9995, 0.0568], ["Si", 0.6674, 0.1667, 0.0562], ["Si", 0.8321, 0.4987, 0.056], ["Si", 0.9996, 0.8326, 0.0564], ["Si", 0.9995, 0.3328, 0.0562], ["C", 0.1667, 0.5, 0.0707], ["C", 0.3333, 0.8333, 0.0707], ["C", 0.1667, 1.0, 0.0707], ["C", 0.3333, 0.3333, 0.0707], ["C", 0.5, 0.6667, 0.0707], ["C", 0.5, 0.1667, 0.0707], ["C", 0.6667, 0.5, 0.0707], ["C", 0.8333, 0.8333, 0.0707], ["C", 0.6667, 1.0, 0.0707], ["C", 0.8333, 0.3333, 0.0707], ["C", 0.0, 0.6667, 0.0707], ["C", 0.0, 0.1667, 0.0707], ["Si", 0.1667, 0.5, 0.1133], ["Si", 0.3333, 0.8333, 0.1133], ["Si", 0.1667, 1.0, 0.1133], ["Si", 0.3333, 0.3333, 0.1133], ["Si", 0.5, 0.6667, 0.1133], ["Si", 0.5, 0.1667, 0.1133], ["Si", 0.6667, 0.5, 0.1133], ["Si", 0.8333, 0.8333, 0.1133], ["Si", 0.6667, 1.0, 0.1133], ["Si", 0.8333, 0.3333, 0.1133], ["Si", 0.0, 0.6667, 0.1133], ["Si", 0.0, 0.1667, 0.1133], ["C", 0.1667, 0.6667, 0.1274], ["C", 0.3333, 0.0, 0.1274], ["C", 0.1667, 0.1667, 0.1274], ["C", 0.3333, 0.5, 0.1274], ["C", 0.5, 0.8333, 0.1274], ["C", 0.5, 0.3333, 0.1274], ["C", 0.6667, 0.6667, 0.1274], ["C", 0.8333, 0.0, 0.1274], ["C", 0.6667, 0.1667, 0.1274], ["C", 0.8333, 0.5, 0.1274], ["C", 0.0, 0.8333, 0.1274], ["C", 0.0, 0.3333, 0.1274], ["Si", 0.1667, 0.6667, 0.1699], ["Si", 0.3333, 0.0, 0.1699], ["Si", 0.1667, 0.1667, 0.1699], ["Si", 0.3333, 0.5, 0.1699], ["Si", 0.5, 0.8333, 0.1699], ["Si", 0.5, 0.3333, 0.1699], ["Si", 0.6667, 0.6667, 0.1699], ["Si", 0.8333, 0.0, 0.1699], ["Si", 0.6667, 0.1667, 0.1699], ["Si", 0.8333, 0.5, 0.1699], ["Si", 0.0, 0.8333, 0.1699], ["Si", 0.0, 0.3333, 0.1699], ["C", 1.0, 0.5, 0.1839], ["C", 0.1667, 0.8333, 0.1839], ["C", 0.0, 0.0, 0.1839], ["C", 0.1667, 0.3333, 0.1839], ["C", 0.3333, 0.6667, 0.1839], ["C", 0.3333, 0.1667, 0.1839], ["C", 0.5, 0.5, 0.1839], ["C", 0.6667, 0.8333, 0.1839], ["C", 0.5, 1.0, 0.1839], ["C", 0.6667, 0.3333, 0.1839], ["C", 0.8333, 0.6667, 0.1839], ["C", 0.8333, 0.1667, 0.1839], ["Si", 1.0, 0.5, 0.2265], ["Si", 0.1667, 0.8333, 0.2265], ["Si", 0.0, 0.0, 0.2265], ["Si", 0.1667, 0.3333, 0.2265], ["Si", 0.3333, 0.6667, 0.2265], ["Si", 0.3333, 0.1667, 0.2265], ["Si", 0.5, 0.5, 0.2265], ["Si", 0.6667, 0.8333, 0.2265], ["Si", 0.5, 1.0, 0.2265], ["Si", 0.6667, 0.3333, 0.2265], ["Si", 0.8333, 0.6667, 0.2265], ["Si", 0.8333, 0.1667, 0.2265], ["C", 0.1667, 0.6667, 0.2407], ["C", 0.3333, 0.0, 0.2407], ["C", 0.1667, 0.1667, 0.2407], ["C", 0.3333, 0.5, 0.2407], ["C", 0.5, 0.8333, 0.2407], ["C", 0.5, 0.3333, 0.2407], ["C", 0.6667, 0.6667, 0.2407], ["C", 0.8333, 0.0, 0.2407], ["C", 0.6667, 0.1667, 0.2407], ["C", 0.8333, 0.5, 0.2407], ["C", 0.0, 0.8333, 0.2407], ["C", 0.0, 0.3333, 0.2407], ["H", 0.1667, 0.6667, 0.2648], ["H", 0.3333, 0.0, 0.2648], ["H", 0.1667, 0.1667, 0.2648], ["H", 0.3333, 0.5, 0.2648], ["H", 0.5, 0.8333, 0.2648], ["H", 0.5, 0.3333, 0.2648], ["H", 0.6667, 0.6667, 0.2648], ["H", 0.8333, 0.0, 0.2648], ["H", 0.6667, 0.1667, 0.2648], ["H", 0.8333, 0.5, 0.2648], ["H", 0.0, 0.8333, 0.2648], ["H", 0.0, 0.3333, 0.2648], ["O", 0.4739, 0.2923, 0.8283], ["Ta", 0.4253, 0.4209, 0.7531], ["Ta", 0.1741, 0.186, 0.9346], ["O", 0.3255, 0.1654, 0.964], ["Dy", 0.1027, 0.6559, 0.6851], ["Dy", 0.224, 0.7972, 0.8032], ["O", 0.6645, 0.8452, 0.9638], ["Dy", 0.2351, 0.9202, 0.8805], ["O", 0.1532, 0.8124, 0.963], ["O", 0.7807, 0.4353, 0.8423], ["O", 0.5738, 0.653, 0.8496], ["Ta", 0.8421, 0.8429, 0.6793], ["O", 0.2592, 0.4949, 0.8498], ["O", 0.003, 0.0964, 0.9123], ["O", 0.2898, 0.1239, 0.9114], ["O", 0.8252, 0.1529, 0.6547], ["O", 0.1588, 0.6227, 0.9127], ["O", 0.86, 0.0143, 0.7968], ["O", 0.1658, 0.1725, 0.8076], ["O", 0.3178, 0.1519, 0.6535], ["Ta", 0.827, 0.3698, 0.8048], ["O", 0.5127, 0.5011, 0.9623], ["O", 0.7611, 0.7883, 0.9149], ["O", 0.5946, 0.9391, 0.7564], ["O", 0.4959, 0.4032, 0.716], ["O", 0.6826, 0.6936, 0.7002], ["O", 0.977, 0.0484, 0.8511], ["O", 0.1228, 0.6521, 0.759], ["O", 0.4679, 0.6238, 0.7382], ["Dy", 0.4757, 0.8265, 0.9315], ["O", 0.0208, 0.4126, 0.796], ["O", 0.1518, 0.1663, 0.7028], ["Dy", 0.6519, 0.0132, 0.8039], ["O", 0.0491, 0.8043, 0.9064], ["O", 0.8481, 0.6576, 0.9618], ["O", 0.9935, 0.4937, 0.6538], ["O", 0.403, 0.0112, 0.792], ["O", 0.8147, 0.216, 0.8333], ["Ta", 0.2148, 0.4995, 0.8923], ["O", 0.3427, 0.6745, 0.9635], ["Ta", 0.8257, 0.9796, 0.9364], ["O", 0.1629, 0.8489, 0.6549], ["O", 0.8541, 0.7796, 0.8317], ["O", 0.2732, 0.7673, 0.8509], ["O", 0.3122, 0.011, 0.7124], ["O", 0.0185, 0.367, 0.8791], ["O", 0.1666, 0.3095, 0.9645], ["O", 0.4085, 0.7427, 0.8039], ["O", 0.8338, 0.1346, 0.9624], ["O", 0.9529, 0.3136, 0.7352], ["Dy", 0.052, 0.275, 0.8347], ["O", 0.3881, 0.2252, 0.7657], ["O", 0.8307, 0.6842, 0.6529], ["Ta", 0.333, 0.1472, 0.8072], ["O", 0.803, 0.9796, 0.7032], ["O", 0.185, 0.5143, 0.7091], ["Dy", 0.7638, 0.868, 0.869], ["O", 0.511, 0.0006, 0.6514], ["Ta", 0.0226, 0.6592, 0.9344], ["Dy", 0.4069, 0.5818, 0.6853], ["O", 0.2527, 0.3624, 0.91], ["Dy", 0.9265, 0.7025, 0.7509], ["O", 0.4086, 0.6765, 0.8921], ["Dy", 0.7918, 0.325, 0.8826], ["Ta", 0.1114, 0.4675, 0.7508], ["O", 0.8963, 0.574, 0.7101], ["Dy", 0.4969, 0.0974, 0.7451], ["O", 0.2385, 0.3993, 0.7624], ["O", 0.0677, 0.8774, 0.7842], ["Dy", 0.6863, 0.4809, 0.685], ["O", 0.772, 0.7871, 0.7562], ["O", 0.1761, 0.3503, 0.6544], ["O", 0.5932, 0.9068, 0.8485], ["O", 0.5138, 0.5088, 0.6535], ["O", 0.0041, 0.8643, 0.7024], ["O", 0.8548, 0.5148, 0.911], ["O", 0.6438, 0.1392, 0.7069], ["Ta", 0.9844, 0.9586, 0.8128], ["O", 0.0005, 0.5071, 0.9634], ["Ta", 0.6444, 0.0116, 0.6798], ["Ta", 0.1946, 0.0352, 0.6854], ["O", 0.6842, 0.223, 0.7812], ["Dy", 0.6691, 0.5489, 0.8237], ["Ta", 0.4267, 0.7131, 0.8445], ["Ta", 0.4674, 0.1494, 0.9341], ["O", 0.6273, 0.3067, 0.962], ["O", 0.2096, 0.9796, 0.8339], ["O", 0.5213, 0.8288, 0.699], ["O", 0.0106, 0.0116, 0.9632], ["O", 0.7162, 0.0074, 0.9076], ["O", 0.3196, 0.6708, 0.6539], ["Dy", 0.0165, 0.2591, 0.6895], ["O", 0.6658, 0.331, 0.6525], ["O", 0.5592, 0.5127, 0.7818], ["O", 0.9978, 0.9975, 0.6528], ["O", 0.6879, 0.8526, 0.6517], ["Dy", 0.6724, 0.5409, 0.9298], ["O", 0.8317, 0.5361, 0.7875], ["Ta", 0.6364, 0.8099, 0.7354], ["O", 0.4285, 0.9865, 0.9088], ["O", 0.4943, 0.0123, 0.963], ["O", 0.5844, 0.2889, 0.9058]]}, "definitions": "The barrier for holes is the channel's valence edge less the insulator's, and that for electrons is the insulator's conduction edge less the channel's. By our own rule, the glass's valence edge passes over one filled level for every 20 anions, which in oxides usually puts it 0.2 to 0.7 eV under the highest, and with nitrogen can put it further. Its conduction edge passes over up to as many empty levels that are spread over fewer than ten atoms.", "run_times": ["r²SCAN and HSE06 on the channel's crystal in our DFT code (8 atoms): 8 s on 16 vCPUs (Intel Xeon).", "melt, quench and vibrations of the glass with PET-MAD, 6 runs (96 atoms): 1,437 to 1,904 s each on 4 vCPUs (AMD EPYC).", "r²SCAN relaxation of the glass in our DFT code, 6 runs (96 atoms): 170 to 428 s each on 16 vCPUs (AMD EPYC, Intel Xeon).", "levels of the glass in our DFT code, once with HSE06 and twice with dielectric-dependent PBE0, 6 runs (96 atoms): 178 to 987 s each on 16 vCPUs (AMD EPYC, Intel Xeon).", "melt and quench of the insulator on the channel with PET-MAD, 10 runs (270 atoms): 681 to 1,952 s each on 16 vCPUs (AMD EPYC, Intel Xeon).", "r²SCAN relaxation of the stack in our DFT code, 10 runs (366 atoms): 243 to 495 s each on 16 vCPUs (AMD EPYC, Intel Xeon)."]}